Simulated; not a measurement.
{"formula": "Ge(PO4)F", "space_group": "Pnma", "property": "Seebeck coefficient against doping and temperature", "of": {"carriers": "electrons"}, "method": {"name": "Boltzmann equation at a constant relaxation time, on r²SCAN's bands with spin–orbit coupling", "program": "The DFT code and BoltzTraP2 26.3.1", "known_error": "In our only tests with gaps over 1 eV in r²SCAN, on three oxides and TiCoSb, whose gaps reach 2.2 eV, it fell short of all 14 measured coefficients, typically by a third."}, "notes": ["BoltzTraP2 interpolated the bands from 139 k-points that symmetry leaves distinct, and misses further points near the edges by about 1 meV.", "Each mass is that of one parabolic band with as many electrons and the same conductivity or Seebeck coefficient.", "The values without an axis are for grains of all orientations side by side.", "While one sign of carrier conducts, the coefficient depends on how the relaxation time changes with energy, and not on its length. The second set of values has scattering in proportion to the density of states, which in doped crystals missed measurements by more, nearly always falling short, and sometimes had the wrong sign.", "The highest power factor is sought among the dopings of 10¹⁷ to 10²¹ per cm³ that give the coefficient the carriers' own sign, and leave the Fermi level within 0.5 eV of the gap.", "Doping only moves the Fermi level in the static crystal's bands, which is crude at 10²¹ per cm³. Phonon drag and polarons are left out, and whether the crystal can be so doped or so heated isn't calculated.", "The remaining notes are on the crystal's structure and ground state.", "The gap in r²SCAN is typically 20 to 30% too narrow, by our tests."], "caution": "Some of these results are doubtful; see the notes after them.", "values": {"net_doping_per_cm3": [1e+18, 1e+19, 1e+20, 1e+21], "seebeck_coefficient_microvolt_per_K": {"300 K": [-408, -217, -71, null], "600 K": [-499, -303, -128, null], "900 K": [-553, -356, -172, null]}, "seebeck_coefficient_with_scattering_by_density_of_states_microvolt_per_K": {"300 K": [-358, -173, -45, null], "600 K": [-449, -255, -90, null], "900 K": [-501, -305, -126, null]}, "seebeck_coefficient_by_axis_microvolt_per_K": {"a": {"300 K": [-408, -217, -70, null], "600 K": [-498, -302, -128, null], "900 K": [-552, -355, -171, null]}, "b": {"300 K": [-409, -218, -72, null], "600 K": [-500, -305, -130, null], "900 K": [-556, -359, -175, null]}, "c": {"300 K": [-407, -216, -69, null], "600 K": [-496, -300, -125, null], "900 K": [-549, -352, -167, null]}}, "conductivity_over_relaxation_time_1e18_per_ohm_m_s": {"300 K": [0.056, 0.55, 5.3, null], "600 K": [0.054, 0.54, 5.2, null], "900 K": [0.052, 0.52, 5.1, null]}, "conductivity_over_relaxation_time_by_axis_1e18_per_ohm_m_s": {"a": {"300 K": [0.049, 0.49, 4.7, null], "600 K": [0.048, 0.47, 4.6, null], "900 K": [0.046, 0.46, 4.5, null]}, "b": {"300 K": [0.077, 0.77, 7.5, null], "600 K": [0.075, 0.75, 7.3, null], "900 K": [0.074, 0.74, 7.2, null]}, "c": {"300 K": [0.041, 0.41, 3.8, null], "600 K": [0.039, 0.39, 3.7, null], "900 K": [0.037, 0.37, 3.5, null]}}, "fermi_level_above_the_conduction_band_bottom_eV": {"300 K": [-0.06, 0.01, 0.15, null], "600 K": [-0.17, -0.04, 0.13, null], "900 K": [-0.3, -0.12, 0.1, null]}, "conductivity_mass_in_electron_masses": {"300 K": [0.51, 0.51, 0.53, null], "600 K": [0.52, 0.52, 0.54, null], "900 K": [0.54, 0.54, 0.56, null]}, "seebeck_mass_in_electron_masses": {"300 K": [0.51, 0.52, 0.52, null], "600 K": [0.52, 0.52, 0.53, null], "900 K": [0.53, 0.53, 0.54, null]}, "highest_power_factor_over_relaxation_time_1e10_W_per_m_K2_s": {"300 K": 3.1, "600 K": 8.6, "900 K": 16}, "doping_at_that_power_factor_per_cm3": {"300 K": 3e+19, "600 K": 1e+20, "900 K": 2e+20}, "seebeck_coefficient_at_that_power_factor_microvolt_per_K": {"300 K": -131, "600 K": -131, "900 K": -135}, "gap_of_these_bands_eV": 4.23}, "structure": {"cell": {"a": 7.194, "b": 6.029, "c": 7.07}, "sites": [["Ge", "4c", 0.127, 0.25, 0.2471], ["P", "4c", 0.3718, 0.25, 0.6191], ["O", "4c", 0.0514, 0.25, 0.9986], ["O", "4c", 0.1985, 0.25, 0.4945], ["O", "8d", 0.13, 0.5514, 0.2538], ["F", "4c", 0.3785, 0.25, 0.1622]], "relaxed_in": "r²SCAN", "starting_structure": "a guess, made by putting other elements into another crystal's structure, and relaxing or resizing it with learned potentials"}, "ground_state": {"method": "r²SCAN", "program": "dft", "energy_above_hull_meV_per_atom": 0, "magnetic_order": "none"}, "notes_on_the_results": {"notes": ["The bands have a gap of 4.23 eV, against a gap of 4.23 eV without spin–orbit coupling.", "Within 0.3 eV of their bottom, the conduction bands have minima at Γ (one valley).", "A null Seebeck coefficient at one doping is where the Fermi level would lie over 0.5 eV beyond the gap, which wasn't calculated."]}, "run_times": {"this_property": ["r²SCAN+SOC single point with band energies, 3 runs (28 atoms, 36 k-points): from 35 s (bands at 31 k-points) to 90 s (bands at 97 k-points) on 16 vCPUs (Intel Xeon), summing to 2.8 min.", "BoltzTraP2, band interpolation and Boltzmann transport (28 atoms, 14 bands, 139 irreducible k-points): 5 s on 4 vCPUs (Intel Xeon).", "BoltzTraP2, band interpolation and search for valleys (28 atoms, 14 bands, 139 irreducible k-points): 2 s on 4 vCPUs (Intel Xeon).", "Together these used 44 vCPU-minutes."]}}